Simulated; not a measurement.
{"formula": "CaCO3", "space_group": "Pnma", "property": "the electronic and static permittivities, Born charges and optical vibrations at Γ", "method": {"name": "the dielectric response, starting from the crystal as relaxed in revPBE+D3", "program": "our DFT code", "run_in": "revPBE+D3", "as_run": ["Our DFT code calculated the response to a field and the vibrations at Γ by perturbation theory in revPBE+D3, for the relaxed crystal."], "by_quantity": ["birefringence: revPBE+D3, of the electrons alone, at long wavelengths; in size", "refractive index: revPBE+D3, of the electrons alone, at long wavelengths"], "in_general": "Perturbation theory gives the electronic permittivity and, except in most magnets, the Born charges. Where it can't take the ground state's functional, another stands in. Harmonic vibrations give the ions' part. Against measurements, r²SCAN's electronic permittivity was typically 5% off (HSE06's 2%), at worst 31% high or 66% low, and the top frequency 3%. Across 120 crystals, r²SCAN's static permittivity was typically 4% off below 20, and 21% above. Our DFT code gives the electrons' response and force constants. A repeat uses VASP. Our own scripts take slopes where runs give only forces or Berry phases, impose symmetry and sum rules, find the modes, and apply Gonze and Lee's formulas."}, "notes": ["Our DFT code calculated the response to a field and the vibrations at Γ by perturbation theory in revPBE+D3, for the relaxed crystal."], "values": {"electronic_permittivity": 2.87, "static_permittivity": 10.8, "refractive_index": 1.693, "birefringence": 0.177, "lowest_optical_vibration_at_Γ_in_cm⁻¹": 78, "highest_vibration_at_Γ_without_the_longitudinal_shift_in_cm⁻¹": 1541, "highest_vibration_at_Γ_with_the_longitudinal_shift_in_cm⁻¹": 1551}, "structure": {"cell": {"a": 5.74, "b": 4.997, "c": 7.971}, "sites": [["Ca", "4c", 0.2402, 0.25, 0.085], ["C", "4c", 0.0866, 0.25, 0.7369], ["O", "4c", 0.0973, 0.25, 0.5754], ["O", "8d", 0.0888, 0.0258, 0.8193]], "relaxed_in": "revPBE+D3", "starting_structure": "a measured one from the Crystallography Open Database"}, "notes_on_the_results": {"notes": ["Electronic permittivity ε∞, with the ions held: 2.48 along a, 3.06 along b and 3.06 along c, with a mean of 2.87. Well below the gap and above the vibrations, the mean gives a refractive index of 1.693, and the birefringence is 0.177.", "Born charges in e, as means over directions: Ca +2.53, C +1.99 (principal values +0.37, +2.75 and +2.83), O1 −1.48 (principal values −2.30, −1.23 and −0.90), O2 −1.52 (principal values −2.35, −1.31 and −0.90).", "Static permittivity, with the ions free and the cell held: 7.67 along a, 15.5 along b and 9.21 along c, with a mean of 10.8. Of the 7.92 that the ions add to the mean, 2.15 comes from the vibration at 199 cm⁻¹ (kinetic energy 51% Ca and 44% O), 1.81 from that at 78 cm⁻¹ (90% O) and 1.50 from that at 196 cm⁻¹ (56% Ca and 35% O). The polar vibrations' mean frequency, weighted by what each adds and taken over inverse squares, is 134 cm⁻¹.", "Optical vibrations at Γ, without the longitudinal shift, run from 78 to 1541 cm⁻¹, and number 57. The lowest one's kinetic energy is 90% O, and the highest one's 71% C and 29% O. With the field that a long polar wave brings, the highest frequency in any direction is 1551 cm⁻¹."]}, "run_times": {"this_calculation": ["Our DFT code, revPBE+D3 DFPT Γ-point phonons, permittivity and Born charges with their ground state (20 atoms, 54 k-points): 1.7 min on 16 vCPUs (AMD EPYC)."]}}